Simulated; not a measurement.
{"material": "amorphous SiO₂/largely crystalline HfO₂ with an oxide layer of 50% Dy and 50% Zr, at 10.9×10¹⁴ cations/cm²", "family": "thinner and thicker dipole layers between amorphous silica and largely crystalline hafnia", "design": {"dopant": "Dy", "codopant": "Zr", "share": 50, "cations": 12}, "added_cations_1e14_per_cm2": {"Dy": 5.44, "Zr": 5.44}, "method": "Learned potentials made this structure. NEP89 quenched the two films, and PET-MAD relaxed them, and then, with every mass set to 25 u, melted the middle of the stack at 5000 K, held it at 3200 K for 4.5 ps, cooled it to 1400 K in 9 ps and then to 100 K, and relaxed it. r²SCAN in our DFT code at 500 eV (PAW, Γ point, dipole correction) then relaxed it for up to 12 steps, towards 0.12 eV/Å. Atoms tagged 0 stayed where the potentials put them, and those tagged 2 moved as one body. The undoped stacks' and crystalline oxides' values were calculated beforehand in our DFT code, with the same PAW files. A threshold shift is the vacuum step of a blank, which is the same stack with a layer of HfO₂, less this stack's. The learned potential is poor for open 4f shells, so it melted Y in place of Dy, and only the DFT relaxation tells the two apart. There Dy is trivalent, with its 4f electrons held in the core, so their levels are left out of the gap. The blank's layer has as many cations as this one. What HSE06 adds to the blank is taken from a blank with eight. No cell was tested for whether bonds still join the silica to the hafnia.", "check_against_measurements": "At this dose the method failed its check. With La, Al and Y, mean shifts from the blank were 0.37 V off, where predicting no shift gives 0.29, though the three came out in the measured order. From the stack with no layer, which wasn't the check's zero, they were 0.20 V off. The measured values were interpolated or scaled from other doses, and the other elements and quantities are unchecked at this one. Measured with Dy alone, in other stacks: about −0.25 V from a 1 nm cap, of which an unknown share reached the interface (Van Elshocht et al., Journal of Vacuum Science and Technology B 27, 209, 2009). No measured shift was compared for Zr.", "limits": "There is no silicon channel, gate metal or fixed charge, and the layer was put at the interface by hand. The potentials have no explicit long-range electrostatics. PET-MAD's energies favour large dipoles more than r²SCAN's do, so it probably exaggerates differences between layers. The slab's free faces can set its gap. The melt's height is fixed by an assumed volume for each oxide, which the added thickness mostly repeats.", "note": "This is one small glass. Its step scatters from glass to glass by 0.6 to 1.2 V, depending on the layer, so only the mean of many is a prediction. A state's shares are as our DFT code divides it among the atoms, and another division would give other shares.", "caution": "Some of these results are doubtful; see the notes after them.", "zero_of_the_shifts": "The blank only adds HfO₂ to HfO₂, which should shift nothing, yet its vacuum step lies 0.41 ± 0.05 V from that of the stack with no layer, for an unknown cause. So the zero of these shifts is unsure by about that much, and those from the blank were mostly more negative than the measured ones. This layer's mean shift is negative from the blank and positive from the stack with no layer, so the calculation doesn't show which way it moves a threshold.", "threshold_shift_of_all_cells_V": {"mean": -0.297, "standard_error": 0.068, "cells": 128, "mean_from_the_stack_with_no_layer": 0.113}, "r2SCAN": {"vacuum_step_hafnia_less_silica_eV": -1.96, "slab_gap_eV": 4.122, "highest_filled_state_shares": {"Si": 0.03, "O": 0.96, "Hf": 0.0, "Dy": 0.01, "Zr": 0.0}, "lowest_empty_state_shares": {"Si": 0.0, "O": 0.4, "Hf": 0.47, "Dy": 0.01, "Zr": 0.12}, "threshold_shift_V": -0.011, "largest_force_left_eV_per_angstrom": 1.195, "dopants": {"Dy": {"effective_coordination_number": 5.64, "oxygen_bond_angstrom": 2.281, "share_of_its_oxygens_on_Si": 0.23, "share_of_its_oxygens_on_Hf": 0.67}, "Zr": {"effective_coordination_number": 5.38, "oxygen_bond_angstrom": 2.077, "share_of_its_oxygens_on_Si": 0.15, "share_of_its_oxygens_on_Hf": 0.73}}, "Si_O_Si_bridges": 43, "oxygens_on_one_Si": 10, "O_O_bonds": 0}, "structure_from_the_learned_potentials": {"cell_angstrom": [10.5, 10.5, 31.0], "elements": "Si O Si O O Si Si O Si O O O O Si O Si O O O O Si O Si O O Si Si Si O O O O Si O O Si O O O Si O O O Si O Si O O O O O O O Si Si O O O O O O O Si Si Si O Si O O Si O O O Hf O O O Hf Hf O Hf O O O O O O O O O O Hf O O O Hf O O O Hf O O O O O Hf O O O Hf O Hf O Hf Hf O Hf O O O O O Hf Hf O Hf Hf O O O Hf O Hf Hf O O Hf O O O Hf O Hf Hf Dy Dy O O O O O O O Zr O O Zr O Dy Zr O O O Zr Dy O O O Dy O O O Dy O Zr Zr O", "tags": "000011000110111111111010000111101010110101001101010011001110000000001100122111212212122122211111112122112221221221221211122211112212211221222111111111111111111111111111111111111", "positions_angstrom": [[4.75, 7.036, 8.845], [2.42, 5.132, 6.099], [0.911, 1.338, 6.364], [9.968, 1.146, 5.595], [8.793, 3.094, 11.691], [7.501, 5.829, 9.491], [4.015, 5.354, 6.477], [6.361, 6.863, 9.055], [9.177, 10.267, 6.028], [1.267, 5.479, 14.819], [4.95, 0.865, 17.887], [8.077, 5.046, 8.198], [5.632, 9.178, 14.743], [4.167, 0.505, 11.115], [6.916, 4.614, 10.383], [7.504, 5.516, 14.276], [2.503, 4.2, 10.669], [7.767, 9.285, 10.892], [4.5, 0.749, 9.542], [2.244, 8.578, 9.571], [1.399, 4.616, 9.575], [4.184, 5.686, 8.086], [2.99, 8.206, 10.971], [8.884, 2.545, 8.31], [4.571, 6.675, 5.689], [6.017, 2.934, 6.452], [1.333, 4.062, 6.693], [7.15, 0.251, 11.318], [2.173, 7.496, 12.141], [7.811, 0.644, 12.754], [3.365, 9.68, 11.521], [9.097, 10.41, 7.668], [2.495, 3.126, 11.9], [2.568, 8.235, 5.708], [3.339, 1.778, 11.612], [8.727, 3.839, 7.337], [0.888, 2.646, 12.078], [7.078, 1.145, 9.947], [7.56, 3.459, 6.247], [8.992, 8.139, 11.016], [10.188, 4.301, 6.7], [6.316, 3.052, 12.362], [1.618, 2.688, 5.858], [0.97, 7.788, 9.061], [1.159, 6.192, 9.306], [10.163, 2.676, 10.978], [4.386, 8.223, 7.785], [3.112, 3.855, 13.151], [6.209, 0.022, 7.704], [9.945, 1.234, 10.186], [0.701, 8.116, 7.526], [10.209, 9.089, 5.508], [10.491, 3.945, 10.015], [5.249, 7.652, 15.118], [6.171, 10.5, 6.074], [0.667, 1.459, 7.964], [8.492, 6.702, 10.414], [3.818, 6.992, 14.768], [4.225, 7.312, 10.356], [5.818, 1.536, 5.613], [7.659, 10.104, 5.498], [1.819, 3.884, 8.214], [4.148, 8.184, 6.162], [5.887, 1.155, 8.814], [1.2, 8.951, 6.222], [4.926, 4.071, 6.06], [9.696, 1.158, 8.554], [5.078, 9.391, 5.573], [9.256, 8.168, 12.622], [7.452, 4.006, 11.756], [1.77, 10.483, 6.234], [5.759, 2.565, 8.023], [9.98, 10.429, 20.048], [4.401, 2.352, 25.078], [0.401, 9.356, 23.489], [6.68, 4.088, 21.794], [8.828, 2.675, 14.697], [5.731, 9.224, 21.316], [7.067, 7.602, 23.975], [4.077, 4.379, 21.351], [4.404, 5.85, 25.076], [3.258, 0.602, 25.499], [9.128, 2.408, 20.56], [5.7, 7.6, 25.447], [9.217, 5.463, 20.332], [0.403, 5.854, 23.489], [5.652, 9.354, 23.491], [4.367, 7.537, 21.6], [0.448, 4.102, 25.444], [8.177, 2.352, 23.686], [8.18, 5.852, 23.684], [3.105, 4.256, 19.489], [6.941, 7.545, 21.864], [1.858, 9.208, 19.722], [10.039, 3.579, 16.922], [5.503, 5.816, 21.49], [7.107, 0.279, 21.86], [1.446, 0.68, 21.799], [8.508, 4.102, 25.497], [0.342, 5.963, 21.349], [5.649, 2.353, 23.49], [3.259, 7.603, 25.498], [1.732, 5.882, 19.902], [3.117, 3.474, 17.531], [0.398, 2.351, 23.486], [9.653, 2.351, 25.074], [3.257, 4.103, 25.502], [1.213, 3.079, 19.379], [5.699, 4.101, 25.446], [9.656, 9.351, 25.077], [7.192, 9.152, 19.769], [9.652, 5.851, 25.074], [0.451, 0.603, 25.446], [8.047, 0.628, 20.08], [1.816, 4.102, 23.973], [2.929, 9.353, 23.687], [5.249, 2.854, 17.311], [5.652, 5.852, 23.49], [6.613, 6.075, 19.858], [1.673, 7.621, 21.832], [1.195, 4.121, 21.856], [8.51, 0.604, 25.502], [4.403, 9.352, 25.076], [7.066, 0.602, 23.976], [4.51, 9.023, 19.522], [0.541, 9.361, 21.354], [8.27, 7.347, 19.877], [9.712, 7.81, 21.262], [2.926, 2.353, 23.688], [2.93, 5.851, 23.687], [5.166, 2.449, 21.368], [5.699, 0.604, 25.448], [1.816, 0.601, 23.972], [9.237, 7.232, 16.6], [3.589, 2.299, 20.042], [8.178, 9.352, 23.693], [1.818, 7.602, 23.973], [7.793, 6.357, 17.809], [8.509, 7.599, 25.501], [0.45, 7.603, 25.445], [7.065, 4.102, 23.973], [4.543, 0.434, 21.314], [8.604, 1.895, 16.624], [0.509, 2.385, 21.159], [7.672, 3.961, 19.664], [0.434, 9.659, 17.886], [6.545, 2.048, 20.017], [5.594, 0.208, 11.836], [8.932, 5.764, 15.097], [1.55, 2.901, 15.409], [7.275, 0.763, 15.518], [9.661, 7.951, 18.487], [10.248, 8.404, 9.998], [3.024, 7.581, 20.136], [3.959, 6.232, 18.976], [4.972, 2.441, 15.338], [6.659, 2.31, 14.166], [6.769, 4.217, 14.788], [7.755, 9.254, 13.906], [1.295, 2.408, 17.38], [8.192, 8.716, 15.999], [7.87, 5.267, 12.725], [2.139, 0.642, 17.986], [5.711, 6.022, 17.887], [6.405, 9.831, 17.013], [5.272, 4.101, 18.976], [5.05, 4.871, 16.499], [6.573, 6.864, 14.437], [1.714, 7.44, 14.212], [7.266, 3.13, 17.524], [10.361, 0.971, 16.88], [0.513, 8.172, 16.105], [3.33, 4.36, 15.123], [7.984, 0.524, 18.068], [3.609, 0.357, 19.341], [10.403, 3.963, 14.989], [5.42, 7.728, 16.775]]}, "structure_after_r2SCAN": {"cell_angstrom": [10.5, 10.5, 31.0], "elements": "Si O Si O O Si Si O Si O O O O Si O Si O O O O Si O Si O O Si Si Si O O O O Si O O Si O O O Si O O O Si O Si O O O O O O O Si Si O O O O O O O Si Si Si O Si O O Si O O O Hf O O O Hf Hf O Hf O O O O O O O O O O Hf O O O Hf O O O Hf O O O O O Hf O O O Hf O Hf O Hf Hf O Hf O O O O O Hf Hf O Hf Hf O O O Hf O Hf Hf O O Hf O O O Hf O Hf Hf Dy Dy O O O O O O O Zr O O Zr O Dy Zr O O O Zr Dy O O O Dy O O O Dy O Zr Zr O", "tags": "000011000110111111111010000111101010110101001101010011001110000000001100122111212212122122211111112122112221221221221211122211112212211221222111111111111111111111111111111111111", "positions_angstrom": [[4.75, 7.036, 8.845], [2.42, 5.132, 6.099], [0.911, 1.338, 6.364], [9.968, 1.146, 5.595], [8.797, 2.889, 11.742], [7.456, 5.768, 9.483], [4.015, 5.354, 6.477], [6.361, 6.863, 9.055], [9.177, 10.267, 6.028], [1.994, 4.819, 15.454], [5.934, 0.074, 17.848], [8.077, 5.046, 8.198], [6.268, 8.516, 15.067], [4.238, 0.564, 11.193], [6.897, 4.513, 10.375], [8.392, 5.128, 14.127], [2.54, 4.17, 10.642], [7.709, 9.13, 10.641], [4.505, 0.855, 9.612], [2.215, 8.559, 9.66], [1.391, 4.605, 9.578], [4.184, 5.686, 8.086], [3.053, 8.241, 11.021], [8.884, 2.545, 8.31], [4.571, 6.675, 5.689], [6.017, 2.934, 6.452], [1.333, 4.062, 6.693], [7.18, 0.054, 11.221], [2.459, 7.431, 12.252], [8.026, 0.336, 12.598], [3.369, 9.759, 11.504], [9.097, 10.41, 7.668], [2.522, 3.169, 11.916], [2.568, 8.235, 5.708], [3.534, 1.895, 11.829], [8.727, 3.839, 7.337], [0.955, 2.565, 12.078], [7.094, 1.083, 9.935], [7.56, 3.459, 6.247], [8.956, 8.051, 10.868], [10.188, 4.301, 6.7], [6.441, 3.008, 12.569], [1.618, 2.688, 5.858], [0.97, 7.788, 9.061], [1.159, 6.181, 9.329], [10.189, 2.594, 10.998], [4.386, 8.223, 7.785], [2.752, 4.079, 13.247], [6.209, 0.022, 7.704], [9.988, 1.187, 10.174], [0.701, 8.116, 7.526], [10.209, 9.089, 5.508], [10.511, 3.902, 10.086], [6.066, 6.929, 15.314], [6.171, 10.5, 6.074], [0.667, 1.459, 7.964], [8.524, 6.588, 10.33], [4.73, 6.159, 14.812], [4.272, 7.364, 10.351], [5.818, 1.536, 5.613], [7.659, 10.104, 5.498], [1.819, 3.884, 8.214], [4.148, 8.184, 6.162], [5.887, 1.155, 8.814], [1.2, 8.951, 6.222], [4.926, 4.071, 6.06], [9.696, 1.158, 8.554], [5.078, 9.391, 5.573], [9.254, 8.046, 12.438], [7.484, 3.904, 11.739], [1.77, 10.483, 6.234], [5.759, 2.565, 8.023], [11.21, 9.521, 19.773], [5.64, 1.386, 24.761], [1.64, 8.389, 23.172], [7.863, 3.18, 21.519], [9.773, 1.951, 14.519], [6.928, 8.318, 21.024], [8.306, 6.636, 23.658], [5.235, 3.454, 21.23], [5.643, 4.884, 24.76], [4.497, -0.364, 25.182], [10.406, 1.434, 20.437], [6.939, 6.634, 25.13], [10.492, 4.545, 19.97], [1.642, 4.888, 23.172], [6.89, 8.388, 23.174], [5.574, 6.697, 21.415], [1.687, 3.135, 25.127], [9.416, 1.386, 23.369], [9.418, 4.886, 23.367], [4.178, 3.293, 19.356], [8.152, 6.589, 21.487], [3.032, 8.27, 19.411], [10.995, 2.754, 16.73], [6.655, 4.907, 21.123], [8.388, -0.782, 21.59], [2.72, -0.34, 21.496], [9.746, 3.136, 25.18], [1.578, 5.016, 21.011], [6.888, 1.387, 23.174], [4.498, 6.637, 25.182], [2.958, 5.035, 19.551], [4.152, 2.59, 17.33], [1.637, 1.385, 23.169], [10.892, 1.385, 24.757], [4.496, 3.136, 25.185], [2.208, 2.302, 19.082], [6.938, 3.135, 25.13], [10.894, 8.385, 24.76], [8.336, 8.236, 19.387], [10.891, 4.885, 24.757], [1.69, -0.363, 25.129], [9.282, -0.282, 19.874], [3.055, 3.136, 23.656], [4.168, 8.387, 23.37], [6.293, 1.945, 17.086], [6.89, 4.885, 23.173], [7.953, 4.947, 19.566], [2.899, 6.677, 21.527], [2.498, 3.19, 21.511], [9.748, -0.362, 25.184], [5.642, 8.386, 24.759], [8.305, -0.364, 23.659], [5.658, 8.192, 19.283], [1.733, 8.389, 21.045], [9.472, 6.402, 19.557], [10.925, 6.852, 20.946], [4.165, 1.387, 23.371], [4.169, 4.885, 23.37], [6.29, 1.604, 21.092], [6.938, -0.362, 25.131], [3.055, -0.365, 23.655], [10.283, 6.625, 16.259], [4.372, 1.363, 20.108], [9.417, 8.386, 23.376], [3.057, 6.636, 23.656], [8.869, 5.734, 17.457], [9.748, 6.633, 25.184], [1.689, 6.637, 25.128], [8.304, 3.136, 23.656], [5.782, -0.441, 21.06], [9.591, 1.184, 16.399], [1.834, 1.408, 20.859], [8.964, 2.944, 19.536], [1.537, 8.894, 17.601], [7.796, 1.101, 19.909], [5.668, 0.144, 11.846], [9.962, 5.335, 14.59], [2.532, 2.154, 15.168], [7.931, 0.276, 15.501], [10.833, 7.117, 18.184], [10.205, 8.392, 9.895], [4.275, 6.683, 19.902], [5.437, 5.223, 19.182], [5.803, 1.92, 15.069], [7.558, 1.926, 13.99], [7.931, 3.744, 14.755], [8.212, 8.994, 14.055], [2.259, 1.622, 17.132], [9.171, 8.19, 15.9], [8.099, 5.177, 12.546], [3.15, -0.105, 17.858], [6.932, 5.057, 17.722], [7.404, 8.98, 17.24], [6.216, 2.903, 18.912], [5.972, 4.05, 16.437], [7.475, 6.36, 14.671], [2.633, 6.507, 14.202], [8.271, 2.468, 17.378], [11.358, 0.186, 16.616], [1.532, 7.593, 15.764], [4.276, 3.566, 15.099], [9.073, -0.191, 17.903], [4.568, -0.525, 19.252], [11.431, 3.33, 14.789], [6.287, 6.836, 16.948]]}, "notes_on_the_results": {"known_limit": "Where our DFT code holds a lanthanide's 4f shell in the core, it uses pslibrary's PAW files with an added f projector. That projector was set by agreement with VASP, so a repeat in VASP isn't wholly independent. "}, "run_times": ["melt and quench of 2 cells with the learned potential PET-MAD, 64 runs (177 atoms): 2,281 to 5,021 s each on 4 vCPUs (AMD EPYC, Intel Xeon).", "r²SCAN relaxation in our DFT code, 128 runs (177 atoms): 111 to 1,542 s each on 16 vCPUs (AMD EPYC, Intel Xeon).", "HSE06 single point in our DFT code, 4 runs (177 atoms): 526 to 774 s each on 16 vCPUs (AMD EPYC)."]}